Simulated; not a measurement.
{"formula": "C12H10Br4Hg2N4", "space_group": "P-1", "property": "Bader charges", "method": {"name": "r²SCAN+rVV10, with Bader's analysis of the density", "program": "our DFT code", "known_error": "In our tests on over 100 crystals, our DFT code's and VASP's mean charges of an element differed by 0.01 e in the median, and by about 0.3 e at most, in perchlorates, where our DFT code's match a calculation with all the electrons."}, "notes": ["Sites are numbered by element in the order of the structure's list, and are given only where an element's atoms differ by 0.05 e or more.", "A Bader charge is not an oxidation state: in a salt it's usually smaller, and in an alloy it also counts how the atoms share the space.", "Our own script averages the atoms' charges, and gives any maximum of the density on a bond between two like atoms of a non-metal or metalloid to those atoms.", "The values leave out spin–orbit coupling.", "The remaining notes are on the crystal's structure and ground state.", "The gap in r²SCAN+rVV10 is typically 20 to 30% too narrow, by our tests."], "values": {"mean_charges_e": {"Hg": 0.79, "C": 0.29, "N": -1.07, "H": 0.12, "Br": -0.48}, "charges_of_unlike_sites_e": {"C1": 0.55, "C2": -0.01, "C3": -0.01, "C4": 0.52, "C5": -0.01, "C6": 0.68, "N1": -1.3, "N2": -0.84, "H1": 0.09, "H2": 0.13, "H3": 0.1, "H4": 0.15, "H5": 0.12, "Br1": -0.44, "Br2": -0.53}, "mean_basin_volumes_Å3": {"Hg": 22.7, "C": 10.2, "N": 13.4, "H": 6.0, "Br": 36.7}}, "structure": {"cell": {"a": 4.033, "b": 9.188, "c": 11.744, "alpha": 87.91, "beta": 88.44, "gamma": 87.64}, "sites": [["Hg", "2i", 0.1071, 0.1309, 0.217], ["C", "2i", -0.0017, 0.8317, 0.3554], ["C", "2i", 0.026, 0.6842, 0.3873], ["C", "2i", 0.1976, 0.589, 0.3161], ["C", "2i", 0.3023, 0.7929, 0.1884], ["C", "2i", 0.3391, 0.6445, 0.2153], ["C", "2i", 0.453, 0.8484, 0.0828], ["N", "2i", 0.1302, 0.8843, 0.2581], ["N", "2i", 0.423, 0.9838, 0.0518], ["H", "2i", 0.0894, 0.3515, 0.5327], ["H", "2i", 0.1357, 0.0908, 0.5911], ["H", "2i", 0.2238, 0.4732, 0.337], ["H", "2i", 0.4055, 0.2294, 0.9691], ["H", "2i", 0.4757, 0.5738, 0.1571], ["Br", "2i", 0.0672, 0.6488, 0.904], ["Br", "2i", 0.4505, 0.8206, 0.6199]], "relaxed_in": "r²SCAN+rVV10", "starting_structure": "a measured one from the Crystallography Open Database"}, "ground_state": {"method": "r²SCAN+rVV10", "program": "our DFT code", "energy_above_hull_meV_per_atom": 279, "magnetic_order": "none"}, "run_times": {"this_property": ["Our DFT code, r²SCAN+rVV10 single point with Bader charges (32 atoms, 96 k-points): 22 s on 16 vCPUs (AMD EPYC)."]}}